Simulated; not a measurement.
{"formula": "MoB2O6", "space_group": "Ibam", "property": "spin–orbit splittings at the band edges", "method": {"name": "r²SCAN with spin–orbit coupling", "program": "dft", "known_error": "In our tests on 11 semiconductors with no atom heavier than tellurium, r²SCAN's split-off energies were typically 5% under the measured ones (in Carrier and Wei, arXiv:cond-mat/0403409), while its gaps are usually too narrow, and its spin splittings have had only one test against measurement (Sakano et al., arXiv:1205.3005)."}, "notes": ["The bands, and so the gap, were made self-consistent with spin–orbit coupling, with no atom moved.", "The crystal has an inversion, which with time reversal keeps every level twofold, so no band's spins are split.", "Coordinates of k are in the reciprocal axes of the conventional cell.", "The remaining notes are on the crystal's structure and ground state.", "The gap in r²SCAN is typically 20 to 30% too narrow, by our tests."], "structure": {"cell": {"a": 4.384, "b": 10.228, "c": 8.941}, "sites": [["Mo", "4a", 0, 0, 0.25], ["B", "8j", 0.1539, 0.1872, 0], ["O", "8j", 0.1673, 0.7994, 0], ["O", "16k", 0.2355, 0.0983, 0.1349]], "relaxed_in": "r²SCAN", "starting_structure": "a calculated one from the Alexandria database"}, "values": {"r²SCAN_gap_without_the_coupling_eV": 2.88, "r²SCAN_gap_with_the_coupling_eV": 2.88, "valence_top_at": "zone-boundary point k = (0, 1, 0)", "conduction_bottom_at": "near k = (0.33, 0, 0)", "valence_spin_splitting_meV": 0, "valence_spin_splitting_coefficient_α_eV_Å": 0, "conduction_spin_splitting_meV": 0, "conduction_spin_splitting_coefficient_α_eV_Å": 0}, "ground_state": {"method": "r²SCAN", "program": "dft", "energy_above_hull_meV_per_atom": 95, "magnetic_order": "none"}, "notes_on_the_results": {"notes": ["Without the coupling, neither edge is a threefold level that lies clear of the other bands, so no split-off energy is given."]}, "run_times": {"this_property": ["r²SCAN+SOC single point with band energies (18 atoms, 48 k-points, with a search for the band edges over many further k-points): 11 s on 16 vCPUs (Intel Xeon)."]}}